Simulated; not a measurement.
{"formula": "Mg2AlCr3S8", "space_group": "R-3m", "property": "magnetic ground state among collinear orders", "method": {"name": "r²SCAN", "program": "dft", "known_error": "On insulators without a U in our tests, it told rightly whether a magnet has a net moment or is an antiferromagnet in 124 of 135, missed measured ordered moments by 0.4 μB on average, and gave an order to 9 of 22 that really have none. Its competing phases and elements may have used one too. Put on one zero, their energies agreed within 0.13 meV per atom in nine of ten, but about one magnetic run in fifty ended in another state."}, "notes": ["The moments are spins alone, and a site's is that within a sphere whose radius is about 0.4 of its atom's shortest bond.", "A label such as S1 counts that element's sites, in the structure's order."], "caution": "Some of these results are doubtful; see the notes after them.", "values": {"magnetic_order": "antiferromagnetic", "kind_of_order_is_decided_in_this_method": true, "net_moment_μB_per_formula_unit": 0.0, "site_moments_μB": {"Cr": [2.79, -2.79], "S1": [0.07, -0.07], "S2": [0.05, -0.05]}, "list_of_orders": [{"order": "the ground state's order (spins opposed in none of the Cr–Cr pairs at 3.60 Å, all at 6.22 Å and none at 6.24 Å)", "energy_meV_per_magnetic_atom": -4.7}, {"order": "parallel spins", "energy_meV_per_magnetic_atom": 0}, {"order": "spins opposed in 1/3 of the Cr–Cr pairs at 3.60 Å, 1/3 at 6.22 Å and 2/3 at 6.24 Å", "energy_meV_per_magnetic_atom": 9.5}, {"order": "spins opposed in 2/3 of the Cr–Cr pairs at 3.60 Å, 1/3 at 6.22 Å and 1/3 at 6.24 Å", "energy_meV_per_magnetic_atom": 23}]}, "structure": {"cell": {"a": 7.209, "c": 17.569}, "sites": [["Mg", "6c", 0, 0, 0.3759], ["Al", "3a", 0, 0, 0], ["Cr", "9d", 0.5, 0, 0.5], ["S", "6c", 0, 0, 0.2377], ["S", "18h", 0.1499, 0.8501, 0.0872]], "relaxed_in": "r²SCAN", "starting_structure": "a calculated one from the Materials Project"}, "ground_state": {"method": "r²SCAN", "program": "dft", "energy_above_hull_meV_per_atom": 1}, "notes_on_the_results": {"notes": ["By their coarse meshes of k-points, the list's energies can be several meV off.", "Spins are parallel out to 3.60 Å, and opposed in all of the Cr–Cr pairs at 6.22 Å and in none at 6.24 Å. The spins form alternating (001) layers, 5.9 Å apart.", "This is the lowest state found from eight collinear starts. The list's distances and energies, per Cr, are from rougher runs with fewer k-points, on the structure relaxed from parallel spins. With the full k-points, and relaxed only where that promised a gain, this state lies 4.7 meV per Cr below parallel spins. Relaxing this order promised next to no gain, so its structure is the one to which the parallel start relaxed. The list leaves out further states, from +23 up.", "Without a U, the gap in r²SCAN of a compound with moments on an open d shell can be several times too narrow."]}}